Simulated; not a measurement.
{"formula": "Y3C4", "space_group": "P4/mnc", "property": "barrier to an atom's migration", "of": {"atom": "Y", "mechanism": "vacancy", "path": "the easiest that leads in all three directions"}, "method": {"name": "r²SCAN in a supercell, on paths from nudged elastic bands in the learned potential PET-MAD", "program": "The DFT code, with UPET 0.3.1 and ASE 3.30 for the paths"}, "notes": ["The barrier is the least energy, above the lowest form of one isolated vacancy, at which the hops that were found join into one network in three directions. The energy to make the vacancy, its binding to other defects, and zero-point motion are left out.", "The supercell has 70 atoms and repeats every 8.1 Å, with the crystal's lattice held. The vacancy is neutral, since the crystal is a metal.", "The potential's own figures come from structures that the learned potential PET-MAD relaxed and DFT didn't. The potential was trained on r²SCAN.", "An element's sites are numbered in the order in which the structure lists them.", "The search follows a limited number of forms and hops, and can miss a lower path.", "Fixed settings of the search for hops, unless a run says otherwise: BFGS relaxes the defect's forms to 0.015 eV/Å or for 150 steps, whichever comes first. Each hop is first relaxed halfway along, in up to 5 of the roomiest ways past the atoms in between. Only hops that may bear on a barrier, and a few more, get a band, by one of those ways. Another way gets one only if its middle lies below that band's top, so a lower way can be missed. A band starts with 5 to 9 images between its ends, and has springs of 1 eV/Å² and the improved tangent. FIRE moves it to 0.3 eV/Å or for 25 steps, and then, with its top image climbing and looser limits for the others, to 0.04 eV/Å or for 80 steps. A band that passes a resting place is split there. A top image that hasn't settled is then moved on its own, by BFGS. A hop is given up if its ends relax to other places, if over 0.12 eV/Å is left on its top image, or if an atom jumps over 2.2 Å between images. In a larger cell BFGS relaxes each form and saddle to 0.01 eV/Å or for 110 steps, with a saddle kept from moving along its band. Any band still running 120 minutes into the search is stopped, and so is any relaxation at 180 minutes.", "Fixed settings of DFT's correction of a hop: it takes up to 10 quasi-Newton steps, which start from the potential's force constants and move no atom over 0.2 Å. They end once the next is predicted to change the energy by under 0.02 eV, or 0.06 after the last that is allowed, and that change is added. A saddle whose first forces reach 0.15 eV/Å (rms) is also tested by a step off it, if any step is left."], "caution": "Some of these results are doubtful; see the notes after them.", "values": {"barrier_in_all_three_directions_eV": 1.73, "hops_calculated_in_DFT": [{"between": "Y4 and Y4", "length_Å": 3.55, "direction": "along ⟨112⟩", "saddle_above_the_lowest_form_eV": 1.24}, {"between": "Y4 and Y4", "length_Å": 3.5, "direction": "along ⟨210⟩", "saddle_above_the_lowest_form_eV": 1.56}, {"between": "Y4 and Y3", "length_Å": 3.48, "saddle_above_the_lowest_form_eV": 1.73}, {"between": "Y4 and Y3", "length_Å": 3.52, "saddle_above_the_lowest_form_eV": 1.95}, {"between": "Y4 and Y3", "length_Å": 3.52, "saddle_above_the_lowest_form_eV": 1.96}], "neighbours_of_the_moving_atom": {"at_the_limiting_saddle": "3 C at 2.22 to 2.53 Å, 2 more C at 2.99 to 3.06 Å and 4 Y at 3.11 to 3.43 Å", "nearest_other_atom_there": "C at 3.15 Å", "nearest_C_there_had_they_not_moved": "1.85 to 3.03 Å", "nearest_C_when_it_is_on_its_lattice_site": "7 at 2.49 to 2.78 Å"}, "by_the_learned_potential_alone": {"barrier_in_all_three_directions_without_size_correction_eV": 2.13, "energies_along_the_limiting_hop_without_size_correction_eV": [0.0, 0.22, 0.9, 1.61, 2.01, 2.13, 1.75, 1.21, 0.93], "limiting_hop_bows_by_Å": 0.2}}, "structure": {"cell": {"a": 8.118, "c": 16.002}, "sites": [["Y", "2a", 0, 0, 0], ["Y", "4e", 0, 0, 0.3127], ["Y", "8h", 0.202, 0.4044, 0], ["Y", "16i", 0.0998, 0.7117, 0.1466], ["C", "4e", 0, 0, 0.1573], ["C", "4e", 0, 0, 0.4595], ["C", "8g", 0.3503, 0.8503, 0.25], ["C", "8h", 0.1058, 0.6954, 0], ["C", "16i", 0.0982, 0.3064, 0.3264]], "relaxed_in": "r²SCAN", "starting_structure": "a calculated one from the Materials Project"}, "ground_state": {"method": "r²SCAN", "program": "dft", "energy_above_hull_meV_per_atom": 0, "magnetic_order": "none"}, "notes_on_the_results": {"notes": ["As the potential relaxes it in this supercell, without DFT, the vacancy is lowest at Y4. It is 0.90 eV higher at Y3, 1.25 eV higher at Y2 and 2.88 eV higher at Y1.", "The barrier isn't corrected for the strain between the defect and its periodic copies, which is often worth 0.1 eV. The potential's correction, from a cell of 280 atoms (16.2 Å), wasn't applied, since the potential misses r²SCAN's energy for a form or saddle here by over 0.2 eV.", "On the potential's vacancy and saddle, r²SCAN found forces of 0.21 eV/Å (rms). Relaxing them in r²SCAN moved atoms by up to 0.08 Å. That took 1 step for the vacancy and 1 step for the saddle.", "Of 19 candidate hops, the potential has a finished band for 7. With no correction for the cell's size, it has the limiting hop's top at 2.13 eV. The lowest hop that this calculation left to the potential is one from Y4 to Y4, of 3.80 Å along ⟨210⟩, with its top at 2.74 eV. Those with no finished band include one from Y4 to Y2, of 3.73 Å, whose roughly relaxed middle lies at 3.17 eV.", "The easiest path, which crosses the crystal in the ab plane, takes 1.56 eV, by a calculation that rests partly on structures which only the potential relaxed.", "In the supercell the potential has 1.65 eV for the saddle that limits its own easiest path, and on the same structures, with no atom moved, a second potential, PET-OMat, has 1.29 eV."]}, "run_times": {"this_property": ["The learned potential PET-MAD, relaxations and nudged elastic bands for a vacancy's hops, then single points of the smaller cell in PET-OMat (69 atoms, at least 7 paths, minima and saddles relaxed again with 279 atoms): 24 min on 16 vCPUs (AMD EPYC).", "The learned potential PET-MAD, finite-difference Hessian to precondition DFT's steps, 6 runs (69 atoms): 37 to 79 s each on 4 vCPUs, summing to 5.0 min.", "r²SCAN single point, 19 runs (69 atoms, 75 k-points): 79 s to 3.0 min each on 16 vCPUs (AMD EPYC), summing to 44 min.", "Together these used 18 vCPU-hours."]}}